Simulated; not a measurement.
{"formula": "Sc2ZnB6", "space_group": "Pbam", "property": "Bader charges", "method": {"name": "r²SCAN, with Bader's analysis of the density", "program": "our DFT code", "known_error": "In our tests on over 100 crystals, our DFT code's and VASP's mean charges of an element differed by 0.01 e in the median, and by about 0.3 e at most, in perchlorates, where our DFT code's match a calculation with all the electrons."}, "notes": ["Sites are numbered by element in the order of the structure's list, and are given only where an element's atoms differ by 0.05 e or more.", "A Bader charge is not an oxidation state: in a salt it's usually smaller, and in an alloy it also counts how the atoms share the space.", "Our own script averages the atoms' charges, and gives any maximum of the density on a bond between two like atoms of a non-metal or metalloid to those atoms.", "Electrons between the atoms, as in an electride, count as an atom's unless the density has a maximum there."], "structure": {"cell": {"a": 8.92, "b": 11.226, "c": 3.452}, "sites": [["Sc", "4g", 0.0564, 0.1289, 0], ["Sc", "4g", 0.1794, 0.4141, 0], ["Zn", "4g", 0.1397, 0.6783, 0], ["B", "4h", 0.022, 0.2885, 0.5], ["B", "4h", 0.0514, 0.5633, 0.5], ["B", "4h", 0.1017, 0.9723, 0.5], ["B", "4h", 0.1318, 0.8203, 0.5], ["B", "4h", 0.2025, 0.2397, 0.5], ["B", "4h", 0.2466, 0.0779, 0.5]], "relaxed_in": "r²SCAN", "starting_structure": "a calculated one from the Open Quantum Materials Database"}, "values": {"mean_charges_e": {"Sc": 1.64, "Zn": 0.57, "B": -0.64}, "charges_of_unlike_sites_e": {"Sc1": 1.59, "Sc2": 1.69, "B1": -0.63, "B2": -0.54, "B3": -0.71, "B4": -0.65, "B5": -0.62, "B6": -0.71}, "mean_basin_volumes_Å3": {"Sc": 9.5, "Zn": 10.0, "B": 9.6}}, "ground_state": {"method": "r²SCAN", "program": "our DFT code", "energy_above_hull_meV_per_atom": 30, "magnetic_order": "none"}, "run_times": {"this_property": ["Our DFT code, r²SCAN single point with Bader charges (36 atoms, 240 k-points): 28 s on 16 vCPUs (AMD EPYC)."]}}